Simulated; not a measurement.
{"formula": "C5H3AgBrNO3S", "space_group": "C2/c", "property": "band gap", "method": {"name": "HSE06, without phonons or spin–orbit coupling, but for the values that name the coupling", "program": "dft", "known_error": "In our tests on 80 compounds of Cu or Ag, HSE06 missed the measured gap by 0.35 eV on average, and was usually too narrow."}, "notes": ["HSE06's band edges were sought on its k-mesh, at points where the ground state's bands lie at or near their edges, and where its own levels pointed to a narrower gap. So a place that symmetry doesn't fix is usually taken from those bands, and is only rough.", "Coordinates of k are in the reciprocal axes of the conventional cell."], "structure": {"cell": {"a": 19.38, "b": 5.032, "c": 15.946, "beta": 110.29}, "sites": [["Ag", "8f", 0.1751, 0.2154, 0.4913], ["C", "8f", 0.0633, 0.3414, 0.1468], ["C", "8f", 0.0895, 0.4431, 0.0828], ["C", "8f", 0.0895, 0.4383, 0.2334], ["C", "8f", 0.1424, 0.3635, 0.7528], ["C", "8f", 0.1665, 0.2681, 0.6859], ["O", "8f", 0.1316, 0.3455, 0.9095], ["O", "8f", 0.1827, 0.0426, 0.3604], ["O", "8f", 0.2451, 0.1354, 0.1008], ["N", "8f", 0.1398, 0.3633, 0.6026], ["H", "8f", 0.0708, 0.3686, 0.0149], ["H", "8f", 0.0708, 0.361, 0.285], ["H", "8f", 0.2073, 0.1119, 0.6979], ["S", "8f", 0.1814, 0.2497, 0.8651], ["Br", "8f", 0.0085, 0.068, 0.3831]], "relaxed_in": "r²SCAN+rVV10", "starting_structure": "a measured one from the Crystallography Open Database"}, "values": {"band_gap_eV": 3.81, "gap_type": "indirect", "valence_top_at": "near k = (0.83, 0.47, 0.17)", "conduction_bottom_at": "Γ", "least_direct_gap_eV": 3.98, "least_direct_gap_at": "Γ", "band_gap_with_spin_orbit_eV": 3.78}, "ground_state": {"method": "r²SCAN+rVV10", "program": "dft", "energy_above_hull_meV_per_atom": 323, "band_gap_eV": 2.58, "magnetic_order": "none"}, "notes_on_the_results": {"notes": ["The gap with spin–orbit coupling is HSE06's, less the 0.03 eV that the coupling takes from the gap in r²SCAN on this structure."]}, "run_times": {"this_property": ["HSE06 single point with band energies (60 atoms, 25 k-points, bands at 6 k-points): 67 s on 32 vCPUs (AMD EPYC).", "r²SCAN single point, 2 runs (60 atoms): 10 s (25 k-points) and 25 s (54 k-points) on 16 vCPUs (AMD EPYC).", "r²SCAN single point with band energies, 2 runs (60 atoms, 25 k-points): 17 s (bands at 20 k-points) and 26 s (bands at 37 k-points) on 16 vCPUs (AMD EPYC).", "r²SCAN+SOC single point with band energies (60 atoms, 25 k-points, with a search for the band edges over many further k-points): 47 s on 16 vCPUs (AMD EPYC).", "Together these used 69 vCPU-minutes.", "Of these, the runs added for a study of the band edges with spin–orbit coupling (methods run: r²SCAN, r²SCAN+SOC) used 33 vCPU-minutes.", "A calculation may also rest on runs that weren't added for it."]}}